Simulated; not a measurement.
{"formula": "Sr2CaO3", "space_group": "Fddd", "property": "band gap", "method": {"name": "HSE06, without phonons or spin–orbit coupling, but for the values that name the coupling", "program": "dft", "known_error": "In our tests on four oxides of alkali or alkaline-earth metals to which it gave over 4 eV, HSE06 was 1.0 to 1.7 eV narrower than the measured band gap."}, "notes": ["Coordinates of k are in the reciprocal axes of the conventional cell.", "In hindsight, the tests on four oxides probably overstate HSE06's error by about a fifth, since for Li₂O and CaO they set its indirect gap against a measured one that is probably direct. With its direct gaps for those two, HSE06 is about 0.8 to 1.35 eV too narrow."], "structure": {"origin_choice": 2, "cell": {"a": 7.134, "b": 10.085, "c": 21.387}, "sites": [["Sr", "16g", 0.125, 0.125, 0.041], ["Sr", "16g", 0.125, 0.125, 0.3761], ["Ca", "16g", 0.125, 0.125, 0.5419], ["O", "16e", 0.386, 0.125, 0.125], ["O", "32h", 0.1197, 0.3693, 0.7109]], "relaxed_in": "r²SCAN", "starting_structure": "a calculated one from the Alexandria database"}, "values": {"band_gap_eV": 4.89, "gap_type": "direct", "valence_top_at": "Γ", "conduction_bottom_at": "Γ", "least_direct_gap_eV": 4.89, "band_gap_with_spin_orbit_eV": 4.87}, "ground_state": {"method": "r²SCAN", "program": "dft", "energy_above_hull_meV_per_atom": 26, "band_gap_eV": 3.87, "magnetic_order": "none"}, "notes_on_the_results": {"notes": ["The conduction bands are as low at the zone-boundary point k = (0, 1, 0), to within 0.01 eV.", "The gap with spin–orbit coupling is HSE06's, less the 0.02 eV that the coupling takes from the gap in r²SCAN on this structure."]}, "run_times": {"this_property": ["HSE06 single point with band energies (24 atoms, 15 k-points, bands at 7 k-points): 29 s on 16 vCPUs (AMD EPYC).", "r²SCAN+SOC single point with band energies (24 atoms, 32 k-points, with a search for the band edges over many further k-points): 49 s on 16 vCPUs (AMD EPYC).", "Together these used 21 vCPU-minutes.", "Of these, the runs added for a study of the band edges with spin–orbit coupling (methods run: r²SCAN+SOC) used 13 vCPU-minutes.", "A calculation may also rest on runs that weren't added for it."]}}